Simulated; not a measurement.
{"formula": "In3UCl7", "space_group": "Cm", "property": "electric field gradients and quadrupole couplings", "method": {"name": "r²SCAN+U (U = 1 eV on uranium)", "program": "dft", "known_error": "In our tests on 74 crystals, none a known magnet or with a U, 83 quadrupole couplings lay typically 10% from the measured ones, but small ones can be far off, and in four salts with nearly degenerate d orbitals Fe's Mössbauer splittings were mostly 1.6 to 3 times too large."}, "notes": ["The gradients are for atoms at rest. Vzz is the tensor's principal value of largest size. A coupling is the size of eQVzz/h, for the isotope's tabulated quadrupole moment Q (Stone, IAEA, INDC(NDS)-0833, 2021). A site's number counts its element's sites in the structure's order.", "Spin–orbit coupling is left out, which can move the gradients at and beside In and U. In our tests it moved some heavy elements' by next to nothing, and Bi's in Bi₂Se₃ by over half.", "The gradients are those of the magnetic state, whose order, uneven filling of the orbitals or slight distortion can give a site a gradient or an asymmetry that the structure's symmetry forbids. Where it makes a site's atoms differ, the largest is given. An NQR line leaves out the hyperfine field of that order, which would split it.", "The remaining notes are on the crystal's structure and ground state.", "The ground state's moments on uranium are the spins alone, without the orbital moments that spin–orbit coupling brings. The real moments on uranium, and their order, may be quite different, or they may vanish.", "In our tests on UO₂, CeO₂ and CeF₃, the gap in r²SCAN+U was about 1 to 3 eV too narrow (against the measured gaps in Chen and Kaltsoyannis, J. Phys. Chem. C 126, 11426, 2022; Lukens et al., Chemical Science, 2023; and Itoh et al., Journal of Luminescence, 2009).", "r²SCAN+U can choose the wrong magnetic order, or give one to a crystal that really has none."], "caution": "Some of these results are doubtful; see the notes after them.", "structure": {"cell": {"a": 11.015, "b": 9.301, "c": 8.614, "beta": 126.89}, "sites": [["In", "2a", 0, 0, 0], ["In", "4b", 0.1092, 0.2041, 0.6061], ["U", "2a", 0.5757, 0, 0.1572], ["Cl", "2a", 0.3033, 0, 0.0663], ["Cl", "2a", 0.6443, 0, 0.5422], ["Cl", "2a", 0.8302, 0, 0.1971], ["Cl", "4b", 0.1689, 0.2304, 0.3171], ["Cl", "4b", 0.4483, 0.1797, 0.8456]], "relaxed_in": "r²SCAN+U (U = 1 eV on uranium)", "starting_structure": "a calculated one from the Alexandria database"}, "values": {"sites": {"In1": {"Vzz_1e21_V_per_m2": 2.52, "asymmetry": 0.91, "isotope": "115In", "quadrupole_coupling_size_MHz": 47.1, "highest_NQR_line_MHz": 7.29}, "In2": {"Vzz_1e21_V_per_m2": -6.2, "asymmetry": 0.36, "isotope": "115In", "quadrupole_coupling_size_MHz": 116, "highest_NQR_line_MHz": 19.1}, "U": {"Vzz_1e21_V_per_m2": null}, "Cl1": {"Vzz_1e21_V_per_m2": 6.42, "asymmetry": 0.18, "Vzz_axis": "towards a neighbouring U", "isotope": "35Cl", "quadrupole_coupling_size_MHz": 12.7, "highest_NQR_line_MHz": 6.37}, "Cl2": {"Vzz_1e21_V_per_m2": -5.71, "asymmetry": 0.06, "Vzz_axis": "at 80° to its shortest bond (to In)", "isotope": "35Cl", "quadrupole_coupling_size_MHz": 11.3, "highest_NQR_line_MHz": 5.65}, "Cl3": {"Vzz_1e21_V_per_m2": 4.94, "asymmetry": 0.6, "Vzz_axis": "along a (towards a neighbouring U)", "isotope": "35Cl", "quadrupole_coupling_size_MHz": 9.76, "highest_NQR_line_MHz": 5.16}, "Cl4": {"Vzz_1e21_V_per_m2": 4.04, "asymmetry": 0.42, "Vzz_axis": "at 13° to its shortest bond (to U)", "isotope": "35Cl", "quadrupole_coupling_size_MHz": 7.98, "highest_NQR_line_MHz": 4.11}, "Cl5": {"Vzz_1e21_V_per_m2": -4.58, "asymmetry": 0.96, "Vzz_axis": "at 87° to its shortest bond (to U)", "isotope": "35Cl", "quadrupole_coupling_size_MHz": 9.05, "highest_NQR_line_MHz": 5.18}}}, "ground_state": {"method": "r²SCAN+U", "program": "dft", "energy_above_hull_meV_per_atom": 61, "magnetic_order": "ferromagnetic", "kind_of_order_is_decided_in_this_method": false}, "notes_on_the_results": {"notes": ["In 10²¹ V/m², Vzz comes out as −3.53 (asymmetry 0.99) at U. That isn't given as a value, since the f shell may be partly filled, and this calculation can't be relied on for which of its orbitals are filled.", "By Löwdin's projections, Cl1's p orbital along the axis of Vzz holds 1.68 electrons, and the two across it 1.84 each on average; Cl2's p orbital along the axis of Vzz holds 1.89 electrons, and the two across it 1.76 each on average; Cl3's p orbital along the axis of Vzz holds 1.70 electrons, and the two across it 1.82 each on average. These counts move charge from anions to cations, so they compare only between sites with like neighbours, and to about 0.03 electron. In our tests an imbalance of under 0.2 electron followed the gradient poorly.", "Where the asymmetry is near 1, Vzz's sign and axis say little.", "The remaining notes are on the crystal's structure and ground state.", "The magnetic order is undecided, since the lowest states are too close to rank with confidence. The spins lie 7.2 Å or more apart and hardly couple, so they would be paramagnetic at all but the lowest temperatures.", "The gap depends on the order: in r²SCAN+U and on the same k-points, another state, with opposed spins and no net moment, has a gap that is 0.14 eV wider.", "The electrons with a U may settle in several states, and this is the lowest that a search found in this cell."]}, "run_times": {"this_property": ["r²SCAN+U single point with electric field gradients (11 atoms, 128 k-points, spin-polarised): 85 s on 16 vCPUs (Intel Xeon).", "r²SCAN+U single point (11 atoms, 128 k-points, spin-polarised): 1.9 min on 16 vCPUs (Intel Xeon).", "Together these used 53 vCPU-minutes."]}}